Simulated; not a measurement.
{"formula": "La2Co3NiP4", "space_group": "P-4m2", "property": "orbital make-up of the electronic states", "method": {"name": "r²SCAN, with Löwdin's projections of the states", "program": "our DFT code", "known_error": "In our tests on 61 crystals, our DFT code and VASP agreed within 0.05 eV on a centre and 1 point on a share nine times in ten, but another choice of orbitals often changes a share by 10 to 60% of itself, and typically moves a centre by 0.1 eV, or by 0.3 for an early metal's d and 0.7 for a metal's p."}, "notes": ["Our DFT code projects the states on free atoms' orbitals, made orthogonal by Löwdin's method, and our own script averages over energy, so counts and shares are approximate.", "A shell's centre is the mean energy of the middle 80% of its filled states, over all its element's atoms, and its marks are the means around their 10% and 90% points. Its count includes its share of the bonds, so a formally empty shell has one too.", "Energies are from the Fermi level, and states are counted down to −12 eV, or −17 for La 5d and P 3p. A shell may have gaps between its marks, so its centre is a mean and needn't be a level. Weight in a distant band can pull a mark far out, and the centre too.", "Densities of states are of both spins, and are converged to about 5%, except beside narrow peaks and in dips. Those at the Fermi level are averaged over about 0.1 eV, so beside a steep edge they take in its tail.", "The rest of the states lies in shells that aren't named, such as most elements' outer s, or in no orbital, as between the atoms. Most metals' empty p shells aren't projected on, so their neighbours' counts and shares take in part of that weight.", "The d shell of La is wide enough to take in part of the neighbours' states, so its weight in the filled states and at the Fermi level can be too high.", "The f shell of La is empty in the free atom, so its count is mixed in from other states, and its weight in the filled states and at the Fermi level depends much on the projection.", "The remaining notes are on the crystal's structure and ground state.", "r²SCAN puts the magnetic metals Cr, Fe and Co too low in energy beside many of their compounds, so one that has been made can seem unstable, most of all where that element is among its competing phases.", "r²SCAN can give a metal moments that are too large, or that the real one lacks, and can choose the wrong order."], "values": {"filled_shells": {"La 5d": {"electrons_per_atom": 2.4, "centre_eV": null, "lower_mark_eV": null, "upper_mark_eV": -0.5}, "La 4f": {"electrons_per_atom": 0.2, "centre_eV": -2.02, "lower_mark_eV": -6.0, "upper_mark_eV": -0.3}, "Co 3d": {"electrons_per_atom": 7.9, "centre_eV": -1.9, "lower_mark_eV": -4.3, "upper_mark_eV": -0.7}, "Ni 3d": {"electrons_per_atom": 8.8, "centre_eV": -2.11, "lower_mark_eV": -4.0, "upper_mark_eV": -1.0}, "P 3p": {"electrons_per_atom": 3.7, "centre_eV": -4.18, "lower_mark_eV": -7.1, "upper_mark_eV": -1.3}}, "states_at_the_fermi_level_per_eV_per_atom": 0.4, "mean_states_per_eV_per_atom_in_ranges_from_the_fermi_level": {"−1.5 to 0 eV": 1.1, "−0.3 to 0 eV": 0.47, "0 to 0.3 eV": 0.34, "0 to 1.5 eV": 0.37}, "shares_at_the_fermi_level_percent": {"Co 3d": 40, "P 3p": 21, "La 5d": 18, "Ni 3d": 8, "La 4f": 4, "the rest": 8}, "states_at_the_fermi_level_per_eV_per_atom_of_its_element": {"La 5d": 0.36, "La 4f": 0.082, "Co 3d": 0.54, "Ni 3d": 0.33, "P 3p": 0.21}}, "structure": {"cell": {"a": 4.047, "c": 9.265}, "sites": [["La", "2g", 0, 0.5, 0.2547], ["Co", "1a", 0, 0, 0], ["Co", "2g", 0, 0.5, 0.6071], ["Ni", "1b", 0.5, 0.5, 0], ["P", "1c", 0.5, 0.5, 0.5], ["P", "1d", 0, 0, 0.5], ["P", "2g", 0, 0.5, 0.8666]], "relaxed_in": "r²SCAN", "starting_structure": "a calculated one from the Alexandria database"}, "ground_state": {"method": "r²SCAN", "program": "our DFT code", "energy_above_hull_meV_per_atom": 44, "magnetic_order": "antiferromagnetic"}, "notes_on_the_results": {"notes": ["Part of La 5d lies far down, among the s bands, which pull its lower mark down to −10.3 eV, and can pull its centre too, which comes out at −3.42 eV, so neither is given as a value.", "Within 1.5 eV of the Fermi level the density of states, per eV and atom and averaged over about 0.1 eV, is highest (2.20) at the lower end of that range. Within 1.5 eV of the Fermi level it is lowest (0.28) at +1.05 eV."]}, "run_times": {"this_property": ["Our DFT code, r²SCAN single point with density of states (20 atoms, 243 k-points, 1,024-point k-mesh for the density of states, spin-polarised): 1.7 min on 16 vCPUs (AMD EPYC)."]}}